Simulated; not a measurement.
{"material": "amorphous Ge₂₂Te₇₈", "family": "selector and phase-change alloys", "design": {"base": "Te", "second": "Ge", "second_percent": 22, "third": null, "third_percent": 0, "fourth": null, "fourth_percent": 0}, "nominal_atomic_percent": {"Ge": 22.0, "Te": 78.0}, "method": "One cell of this glass, which learned potentials quenched from the melt and DFT then relaxed. One cell's values scatter about the glass's. The melts were cooled under a load, which was chosen to bring six trial glasses near their measured densities. So fast a quench leaves more disorder than a real glass has, and the composition may really crystallise or unmix. VASP then calculated the cells in r²SCAN+rVV10 at one k-point, without spin. A cell counts as relaxed if no force is over 0.15 eV/Å. A learned potential proposes how the ions follow a strain or a field, and directions in which it slides are pinned. That can leave one cell's modulus a fifth too high. The moduli are Voigt's averages, an upper bound. Neighbours are counted within 0.4 Å of the sum of their covalent radii but not across four-membered rings, and their means are over the atoms. The mean bond length averages each kind of bond's median. The formation energy is from the elements' crystals and molecules, whose runs had their own cutoff and k-meshes, with no correction. The electrons' responses are plain r²SCAN's. The spectrum is of independent electrons on a finer mesh, with the empty bands raised by HSE06's shift. Tauc's line is fitted where α is 100,000 to 400,000 per cm. The index is at 1550 nm, from that spectrum alone. The index leaves out the defects' absorption, below the Tauc gap or under 0.25 eV in r²SCAN. A nearly gapless cell's index can be a fifth from the others'.", "check_against_measurements": {"summary": "Against measurements on chalcogenide films and glasses, this method's mean error, and its root-mean-square error in a change, were: density 3% low and 4% (32 cases, and 1 with no value); Young's modulus 14% low and 20% (32 cases); index 7% high and 11% (18 cases); dielectric constant κ 4% high and 24% (8 cases, and 2 with no value); Tauc gap 22% low and 29% (27 cases). Over amorphous materials of all sorts, they were 1% high and 2% for 50 bond lengths, and 1% high and 13% for 53 coordination numbers. Between like materials the Tauc gap did no better than predicting no change. There were too few cases to judge dielectric constant κ. No formation energy or thermal conductivity was compared.", "properties": {"density": {"bar": "met", "least_change_taken_as_resolved": "10%"}, "Young's modulus": {"bar": "missed, with an error in a change of 20%, against a bar of 13% and 44% for predicting no change", "least_change_taken_as_resolved": "22%"}, "refractive index": {"bar": "missed, with an error in a change of 11%, against a bar of 3.5% and 22% for predicting no change", "least_change_taken_as_resolved": "13%"}, "mean bond length": {"bar": "missed, with an error in a change of 2.7% among films, against a bar of 2% and 22% for predicting no change", "least_change_taken_as_resolved": "4%"}, "mean coordination number": {"bar": "missed, with an error in a change of 13% (15% among films), against a bar of 10% and 69% for predicting no change", "least_change_taken_as_resolved": "17%"}}, "failed": {"Tauc gap, between like materials": "an error in a change of 29%, against a bar of 9% and 24% for predicting no change"}}, "atoms_in_the_cell": {"Ge": 22, "Te": 78}, "density_g_per_cm3": 5.404, "youngs_modulus_gpa": 19.882, "mean_coordination": 2.62, "mean_bond_length_angstrom": 2.715, "formation_energy_ev_per_atom": 0.066, "bulk_modulus_gpa": 15.898, "shear_modulus_gpa": 7.697, "failures": [], "structure_from_the_learned_potential": {"cubic_cell_side_angstrom": 15.107, "positions_angstrom": {"Ge": [[1.182, 0.209, 12.602], [12.157, 5.395, 13.35], [1.025, 7.301, 3.763], [2.41, 13.025, 8.114], [1.582, 6.684, 8.999], [9.161, 14.096, 5.139], [7.904, 8.733, 10.475], [5.525, 5.98, 9.059], [14.514, 7.913, 11.723], [12.206, 15.015, 2.307], [9.557, 13.121, 11.503], [0.368, 9.436, 6.871], [3.045, 9.104, 1.035], [12.983, 11.961, 0.312], [1.962, 12.107, 4.789], [4.208, 0.757, 4.403], [13.265, 12.847, 12.21], [2.14, 2.92, 15.072], [2.436, 0.267, 7.264], [6.873, 9.075, 13.51], [9.005, 0.84, 8.758], [8.554, 6.824, 6.705]], "Te": [[15.017, 11.671, 13.766], [4.107, 12.032, 6.47], [13.734, 8.013, 3.069], [3.289, 5.019, 7.844], [13.692, 14.613, 5.9], [1.109, 10.626, 1.788], [3.377, 12.496, 2.443], [9.807, 5.402, 14.465], [6.651, 10.45, 8.945], [6.419, 5.521, 0.931], [14.461, 14.685, 10.843], [6.333, 7.148, 11.843], [9.669, 14.382, 2.241], [3.589, 0.831, 0.372], [5.362, 5.057, 4.699], [12.742, 1.132, 0.067], [14.788, 9.966, 10.108], [7.019, 13.981, 11.736], [10.631, 6.025, 1.917], [4.825, 1.333, 6.878], [10.751, 6.392, 5.458], [11.637, 9.741, 0.181], [0.435, 2.62, 13.156], [3.653, 4.866, 14.131], [3.173, 2.976, 9.832], [9.094, 12.098, 9.058], [2.588, 9.009, 9.528], [13.413, 3.431, 1.655], [8.779, 4.54, 9.825], [7.363, 2.223, 10.237], [11.986, 7.382, 11.707], [5.016, 8.258, 7.649], [5.759, 14.195, 3.082], [9.077, 2.066, 2.529], [7.51, 14.031, 7.751], [4.344, 3.011, 3.013], [6.951, 14.667, 14.373], [9.476, 10.447, 5.835], [6.743, 8.107, 5.373], [5.109, 10.957, 13.281], [1.66, 15.093, 4.771], [9.113, 9.89, 12.492], [9.522, 10.865, 1.624], [14.281, 5.74, 14.921], [10.147, 2.083, 6.742], [1.569, 14.053, 14.853], [13.543, 12.807, 2.695], [11.476, 13.653, 14.02], [14.813, 8.431, 14.257], [2.409, 9.017, 5.133], [8.075, 5.27, 3.181], [5.218, 10.195, 2.068], [10.08, 8.764, 3.616], [7.684, 1.534, 4.853], [7.23, 8.248, 0.922], [0.664, 5.087, 5.187], [3.117, 9.083, 13.513], [7.236, 2.329, 14.527], [1.038, 3.216, 2.357], [7.22, 4.625, 7.372], [2.602, 6.645, 1.789], [5.301, 3.196, 12.661], [0.923, 1.981, 8.545], [12.696, 1.557, 4.256], [11.871, 3.198, 11.966], [3.557, 0.067, 11.437], [0.848, 5.784, 11.306], [7.465, 12.023, 4.507], [12.727, 4.432, 9.593], [9.712, 7.684, 8.893], [14.665, 6.615, 7.255], [12.74, 2.251, 7.968], [13.496, 9.923, 5.076], [12.177, 11.046, 10.706], [11.442, 12.538, 5.979], [10.931, 15.087, 10.232], [3.13, 12.58, 10.581], [0.008, 12.241, 7.574]]}}, "structure_relaxed_by_dft": {"cubic_cell_side_angstrom": 15.254, "positions_angstrom": {"Ge": [[1.211, 0.252, 12.84], [12.017, 5.505, 13.401], [1.001, 7.378, 3.829], [2.357, 13.372, 8.151], [1.777, 6.8, 9.308], [8.993, 14.139, 4.481], [7.93, 8.801, 10.457], [5.788, 6.278, 9.015], [14.649, 8.018, 12.001], [12.342, 15.187, 2.329], [9.613, 13.044, 11.687], [0.462, 9.478, 7.026], [3.003, 9.044, 0.944], [13.01, 11.999, 0.413], [1.843, 12.115, 4.923], [4.155, 0.693, 4.38], [13.578, 12.93, 12.441], [2.32, 3.013, 15.206], [2.377, 0.435, 7.271], [6.808, 9.025, 13.546], [9.228, 0.753, 8.826], [8.755, 7.041, 6.676]], "Te": [[15.195, 11.685, 14.164], [4.01, 12.224, 6.552], [13.734, 8.06, 3.443], [3.502, 5.069, 8.229], [14.134, 14.652, 6.231], [1.043, 10.567, 1.811], [3.128, 12.469, 2.477], [9.756, 5.559, 14.701], [6.737, 10.538, 8.901], [6.378, 5.58, 1.069], [14.622, 14.899, 11.099], [6.302, 7.13, 11.722], [9.708, 14.852, 2.03], [3.819, 0.872, 0.051], [5.253, 4.945, 4.726], [12.967, 0.999, 0.025], [15.002, 10.116, 10.44], [7.039, 13.782, 11.943], [10.611, 5.988, 2.095], [4.841, 1.243, 6.858], [10.97, 6.769, 5.37], [11.538, 9.87, 0.099], [0.498, 2.709, 13.375], [3.932, 4.892, 14.215], [3.408, 2.814, 10.034], [9.16, 12.204, 9.152], [2.835, 9.088, 9.727], [13.723, 3.483, 1.975], [9.044, 4.504, 9.822], [7.465, 2.258, 10.048], [12.145, 7.403, 11.617], [4.965, 8.421, 7.532], [5.658, 14.32, 2.913], [8.816, 2.402, 2.809], [7.493, 14.163, 8.046], [4.571, 2.954, 2.942], [7.057, 14.687, 14.518], [9.452, 10.741, 5.759], [6.937, 8.372, 5.384], [5.024, 10.922, 13.285], [1.554, 0.021, 4.811], [9.086, 9.862, 12.56], [9.378, 11.054, 1.434], [14.277, 5.673, 14.789], [10.57, 1.888, 6.84], [1.762, 14.246, 15.091], [13.517, 12.884, 2.817], [11.686, 13.826, 14.208], [14.673, 8.448, 14.612], [2.404, 9.14, 5.147], [7.973, 5.27, 3.414], [5.14, 10.232, 1.978], [10.097, 9.017, 3.532], [7.922, 1.22, 5.212], [7.2, 8.347, 0.916], [0.934, 5.22, 5.356], [3.155, 8.923, 13.578], [7.748, 2.106, 14.329], [1.367, 3.253, 2.428], [7.503, 4.793, 7.428], [2.441, 6.633, 1.76], [5.722, 3.192, 12.803], [1.044, 2.201, 8.696], [12.99, 1.752, 4.079], [11.695, 3.331, 11.982], [3.601, 0.137, 11.661], [0.911, 5.909, 11.581], [7.166, 12.272, 4.329], [12.923, 4.375, 9.685], [9.84, 7.837, 8.93], [15.044, 6.697, 7.442], [13.061, 2.035, 8.221], [13.743, 10.103, 5.281], [12.395, 11.205, 10.91], [10.967, 13.124, 5.811], [10.941, 15.138, 10.523], [3.169, 12.895, 10.565], [15.139, 12.474, 7.714]]}}, "run_times": ["melt and quench on a learned NEP in LAMMPS, and an anneal on PET-MAD-S 1.6, 6 runs (100 atoms): 692 to 1,194 s each on 4 vCPUs (AMD EPYC, Intel Xeon).", "r²SCAN+rVV10 relaxation in VASP, 6 runs (100 atoms): 1,185 to 2,951 s each on 16 vCPUs (AMD EPYC, Intel Xeon).", "r²SCAN response to a field in VASP, with no result, 3 runs: 76 to 128 s each on 16 vCPUs (Intel Xeon).", "r²SCAN+rVV10 elastic constants in VASP, 6 runs (100 atoms): 833 to 1,439 s each on 16 vCPUs (AMD EPYC, Intel Xeon).", "HSE06 levels in VASP, 4 runs (100 atoms): 172 to 254 s each on 16 vCPUs (AMD EPYC, Intel Xeon).", "r²SCAN optical spectrum in VASP, 4 runs (100 atoms): 440 to 545 s each on 16 vCPUs (AMD EPYC, Intel Xeon).", "r²SCAN response to a field in VASP (100 atoms): 3,956 s on 16 vCPUs (AMD EPYC)."]}